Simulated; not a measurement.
{"formula": "NiP2TeO8", "space_group": "P-1", "property": "electric field gradients and quadrupole couplings", "method": {"name": "r²SCAN+U (U = 2.4 eV on Ni)", "program": "our DFT code", "known_error": "In our tests on 74 crystals, none a known magnet or with a U, 83 quadrupole couplings lay typically 10% from the measured ones, but small ones can be far off, and in four salts with nearly degenerate d orbitals Fe's Mössbauer splittings were mostly 1.6 to 3 times too large."}, "notes": ["The gradients are for atoms at rest. Vzz is the tensor's principal value of largest size. A coupling is the size of eQVzz/h, for the isotope's tabulated quadrupole moment Q (Stone, IAEA, INDC(NDS)-0833, 2021). A site's number counts its element's sites in the structure's order.", "Spin–orbit coupling is left out, which can move the gradients at and beside Te. In our tests it moved some heavy elements' by next to nothing, and Bi's in Bi₂Se₃ by over half.", "The gradient at Ni is less sure than the known error says. In our repeats of gradients over 0.3 × 10²¹ V/m² that passed our other checks, our DFT code's and VASP's sizes differed by over a quarter at 17 of 48 sites of Ni and 12 of 44 of Ir, against 4% of all others.", "The gradients are those of the magnetic state, whose order, uneven filling of the orbitals or slight distortion can give a site a gradient or an asymmetry that the structure's symmetry forbids. Where it makes a site's atoms differ, the largest is given. An NQR line leaves out the hyperfine field of that order, which would split it.", "The remaining notes are on the crystal's structure and ground state.", "In our tests on oxides of divalent Mn or Ni, the gap in r²SCAN with a U was mostly too narrow, by up to 1.8 eV.", "r²SCAN+U can choose the wrong magnetic order, or give one to a crystal that really has none."], "caution": "Some of these results are doubtful; see the notes after them.", "structure": {"cell": {"a": 4.858, "b": 6.917, "c": 9.61, "alpha": 88.36, "beta": 84.18, "gamma": 87.67}, "sites": [["Ni", "2i", 0.0946, 0.1938, 0.2727], ["P", "2i", 0.1276, 0.7611, 0.4025], ["P", "2i", 0.3448, 0.7249, 0.9099], ["Te", "2i", 0.4041, 0.2754, 0.8026], ["O", "2i", 0.1425, 0.7654, 0.5569], ["O", "2i", 0.168, 0.2754, 0.6305], ["O", "2i", 0.185, 0.8904, 0.8455], ["O", "2i", 0.2612, 0.9359, 0.3193], ["O", "2i", 0.246, 0.5386, 0.8391], ["O", "2i", 0.2685, 0.6991, 0.0704], ["O", "2i", 0.3332, 0.5948, 0.3348], ["O", "2i", 0.3436, 0.2594, 0.1106]], "relaxed_in": "r²SCAN+U (U = 2.4 eV on Ni)", "starting_structure": "a calculated one from the Alexandria database"}, "values": {"sites": {"Ni": {"Vzz_1e21_V_per_m2": -9.38, "asymmetry": 0.18, "isotope": "61Ni", "quadrupole_coupling_size_MHz": 36.7, "highest_NQR_line_MHz": 18.5}, "P1": {"Vzz_1e21_V_per_m2": -3.63, "asymmetry": 0.95}, "P2": {"Vzz_1e21_V_per_m2": 3.91, "asymmetry": 0.87}, "Te": {"Vzz_1e21_V_per_m2": -39.0, "asymmetry": 0.14}, "O1": {"Vzz_1e21_V_per_m2": 9.69, "asymmetry": 0.14, "Vzz_axis": "towards a neighbouring P", "isotope": "17O", "quadrupole_coupling_size_MHz": 6.0, "highest_NQR_line_MHz": 1.79}, "O2": {"Vzz_1e21_V_per_m2": 11.4, "asymmetry": 0.16, "Vzz_axis": "at 15° to its shortest bond (to P)", "isotope": "17O", "quadrupole_coupling_size_MHz": 7.08, "highest_NQR_line_MHz": 2.11}, "O3": {"Vzz_1e21_V_per_m2": 8.23, "asymmetry": 0.68, "Vzz_axis": "towards a neighbouring P", "isotope": "17O", "quadrupole_coupling_size_MHz": 5.1, "highest_NQR_line_MHz": 1.42}, "O4": {"Vzz_1e21_V_per_m2": -8.68, "asymmetry": 0.85, "Vzz_axis": "at 87° to its shortest bond (to P)", "isotope": "17O", "quadrupole_coupling_size_MHz": 5.38, "highest_NQR_line_MHz": 1.46}, "O5": {"Vzz_1e21_V_per_m2": 12.6, "asymmetry": 0.55, "Vzz_axis": "at 24° to its shortest bond (to P)", "isotope": "17O", "quadrupole_coupling_size_MHz": 7.8, "highest_NQR_line_MHz": 2.22}, "O6": {"Vzz_1e21_V_per_m2": 9.62, "asymmetry": 0.64, "Vzz_axis": "at 26° to its shortest bond (to P)", "isotope": "17O", "quadrupole_coupling_size_MHz": 5.95, "highest_NQR_line_MHz": 1.67}, "O7": {"Vzz_1e21_V_per_m2": 11.8, "asymmetry": 0.92, "Vzz_axis": "at 44° to its shortest bond (to P)", "isotope": "17O", "quadrupole_coupling_size_MHz": 7.31, "highest_NQR_line_MHz": 1.96}, "O8": {"Vzz_1e21_V_per_m2": 8.49, "asymmetry": 0.45, "Vzz_axis": "towards a neighbouring P", "isotope": "17O", "quadrupole_coupling_size_MHz": 5.25, "highest_NQR_line_MHz": 1.52}}}, "ground_state": {"method": "r²SCAN+U", "program": "our DFT code", "energy_above_hull_meV_per_atom": 57, "magnetic_order": "antiferromagnetic", "kind_of_order_is_decided_in_this_method": false}, "notes_on_the_results": {"notes": ["By Löwdin's projections, O2's p orbital along the axis of Vzz holds 1.50 electrons, and the two across it 1.80 each on average; O5's p orbital along the axis of Vzz holds 1.47 electrons, and the two across it 1.81 each on average; O7's p orbital along the axis of Vzz holds 1.46 electrons, and the two across it 1.78 each on average. These counts move charge from anions to cations, so they compare only between sites with like neighbours, and to about 0.03 electron. In our tests such counts followed large changes of a gradient, but not always those of about 10%.", "Where the asymmetry is near 1, Vzz's sign and axis say little.", "The remaining notes are on the crystal's structure and ground state.", "The magnetic order is undecided, since the lowest states are too close to rank with confidence."]}, "run_times": {"this_property": ["Our DFT code, r²SCAN+U single point with electric field gradients (24 atoms, 120 k-points, spin-polarised): 1.8 min on 16 vCPUs (AMD EPYC).", "Our DFT code, r²SCAN+U single point (24 atoms, 120 k-points, spin-polarised): 2.4 min on 16 vCPUs (AMD EPYC).", "Together these used 68 vCPU-minutes."]}}